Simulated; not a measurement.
{"formula": "GdSb2O4I", "space_group": "P4/mmm", "property": "Mössbauer parameters", "of": {"nucleus": "155Gd"}, "method": {"name": "r²SCAN", "program": "dft", "known_error": "In our tests its isomer shifts missed 17 measured ones by 0.02 mm/s on average, of a range of 0.7."}, "notes": ["The parameters are for atoms at rest. Velocities are for the γ ray of 86.5 keV. The coupling is eQVzz, for the ground level's tabulated quadrupole moment Q of +1270 mb (Stone, IAEA, INDC(NDS)-0833, 2021).", "The isomer shift is against a source in SmPd₃, from the density at the nucleus by a straight line that is fitted to the measured shifts of 17 sites. Thirteen of those sites are in closely related silicides, and none is in an oxide. In our tests on three metals, Vzz was 0.4 to 1.6 times the measured one.", "Spin–orbit coupling is left out, which can move the gradients at and beside Gd, Sb and I. In our tests it moved some heavy elements' by next to nothing, and Bi's in Bi₂Se₃ by over half.", "The gradients are those of the magnetic state, whose order, uneven filling of the orbitals or slight distortion can give a site a gradient or an asymmetry that the structure's symmetry forbids.", "The remaining notes are on the crystal's structure and ground state.", "With spin–orbit coupling a gap in r²SCAN is usually too narrow, so it needn't be nearer the real one than the gap without.", "r²SCAN can choose the wrong magnetic order, or give one to a crystal that really has none."], "structure": {"cell": {"a": 3.844, "c": 9.55}, "sites": [["Gd", "1a", 0, 0, 0], ["Sb", "2h", 0.5, 0.5, 0.2561], ["O", "4i", 0, 0.5, 0.1498], ["I", "1b", 0, 0, 0.5]], "relaxed_in": "r²SCAN", "starting_structure": "a calculated one, made by putting other elements into a structure from the Materials Project or the Crystallography Open Database and relaxing it with the learned potential PET-OMat"}, "values": {"sites": {"Gd": {"isomer_shift_mm_per_s": 0.53, "quadrupole_coupling_mm_per_s": -4.03, "Vzz_1e21_V_per_m2": -9.15, "asymmetry": 0, "Vzz_axis": "along c"}}}, "ground_state": {"method": "r²SCAN", "program": "dft", "energy_above_hull_meV_per_atom": 26, "magnetic_order": "antiferromagnetic"}, "notes_on_the_results": {"notes": ["No hyperfine field is given, since in our tests at Eu and Gd its contact part was 3 to 8 times the whole measured field.", "The remaining notes are on the crystal's structure and ground state.", "At its size, the gap in r²SCAN is typically 20 to 40% too narrow, by our tests, and can be under half the real one."]}, "run_times": {"this_property": ["r²SCAN single point with electric field gradients (16 atoms, 128 k-points, spin-polarised): 82 s on 4 vCPUs (Intel Xeon)."]}}